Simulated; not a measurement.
{"material": "amorphous Ti₀.₈Ba₀.₂O₁.₈ on GaN", "family": "amorphous insulators on GaN and silicon carbide", "design": {"channel": "GaN", "host": "Ti", "guest": "Ba", "share": 0.2, "nitrogen": 0}, "what": "one periodic stack of amorphous Ti₀.₈Ba₀.₂O₁.₈ and GaN(0001), with two interfaces", "formula": "Ba8Ga120Ti32H18N120O81", "method": "Quenched from the melt with the learned potential PET-MAD, and partly relaxed in r²SCAN with the channel's inner planes held. The barriers use this stack's line-up, HSE06 edges for the channel, and dielectric-dependent PBE0 edges for the vibrating glass. The channel is two mirrored halves, whose backs are capped with hydrogen and face each other across a gap.", "check_against_measurements": {"summary": "Barriers for holes were compared with 18 photoemission values from three groups, mostly of simple oxides on GaN. A change of insulator within one group's values was 0.63 eV off, against 1.03 eV for predicting no change, but among the metal oxides alone it was hardly better than predicting no change. Barriers for electrons failed the same check (1.6 eV off, no better than no change), and oxynitrides, the interface's own dipole and the other properties are unchecked.", "properties": {"barrier for holes": {"bar": "missed, with an error in a change of 0.63 eV, where 0.5 was allowed and predicting no change gives 1.03", "least_change_taken_as_resolved": "0.65 eV"}}, "failed": {"barrier for electrons": "an error in a change of 1.63 eV, against a bar of 0.50 and 1.60 for predicting no change"}}, "known_limit": "Against 12 measured cases on GaN and SiC, ten of this method's conduction edges were within about 0.8 eV, as often high as low. MgO's was about 3 eV too low, and that of an oxide of Al and Ti 1.5 eV too high. So a change in the barrier for electrons between insulators was no better than predicting none.", "caveats": ["By our own rule, a cell is partly crystallised if its cations' strongest Bragg peak is over half a perfect crystal's. Glassy ones have 0.15 to 0.4 of it, and some lie between.", "The hybrid's gaps of these glasses can miss those of real films by about 2 eV either way. Silica's is 9.9 eV against a measured 8.9 (Afanas'ev and Stesmans, 2000), and MgO's barriers on GaN are 2.3 eV for holes and 0.1 for electrons, against a measured 1.2 and 2.8 (Supardan and colleagues, 2019)."], "against_photoemission": "This very pair wasn't compared. In the check's TiO₂ on GaN, the insulator's conduction edge over the channel's valence edge is 0.53 eV above one group's measured value, and the barrier for holes is 0.34 eV above one group's measured value. This design may miss by another amount.", "quench_ps": 13.8, "partly_crystallised": false, "strongest_bragg_peak_of_the_cations": 0.226, "barriers_ev": {"electrons": 0.998, "holes": 0.882}, "r2scan_gap_at_one_k_point_ev": 2.388, "largest_force_left_ev_angstrom": 0.185, "structure_from_learned_potential": {"lattice_angstrom": [[9.567, 5.524, 0.0], [-9.567, 5.524, 0.0], [0.0, 0.0, 47.766]], "sites_fractional": [["Ga", 0.0036, 0.5036, 0.5886], ["Ga", 0.1681, 0.831, 0.5872], ["Ga", 0.0049, 0.9987, 0.5883], ["Ga", 0.1685, 0.3335, 0.586], ["Ga", 0.3382, 0.6673, 0.5822], ["Ga", 0.3372, 0.1699, 0.5867], ["Ga", 0.5005, 0.5005, 0.5864], ["Ga", 0.6667, 0.8328, 0.5882], ["Ga", 0.5018, 1.0, 0.5869], ["Ga", 0.6665, 0.3304, 0.5881], ["Ga", 0.83, 0.6653, 0.5879], ["Ga", 0.8327, 0.1691, 0.5898], ["N", 0.1686, 0.6675, 0.5728], ["N", 0.3344, 0.9999, 0.5741], ["N", 0.1681, 0.1659, 0.5736], ["N", 0.3352, 0.4985, 0.5721], ["N", 0.5051, 0.8367, 0.5727], ["N", 0.5029, 0.3349, 0.5738], ["N", 0.6658, 0.6677, 0.5734], ["N", 0.8369, 0.002, 0.5764], ["N", 0.6677, 0.1662, 0.5738], ["N", 0.8337, 0.4987, 0.5753], ["N", 0.9998, 0.8293, 0.5743], ["N", 1.0, 0.3345, 0.5752], ["Ga", 0.1659, 0.6668, 0.5324], ["Ga", 0.3333, 0.9997, 0.5332], ["Ga", 0.1667, 0.1661, 0.533], ["Ga", 0.3338, 0.499, 0.5319], ["Ga", 0.502, 0.8349, 0.5323], ["Ga", 0.5006, 0.3334, 0.533], ["Ga", 0.6664, 0.6669, 0.533], ["Ga", 0.8338, 0.0007, 0.5342], ["Ga", 0.667, 0.1668, 0.5333], ["Ga", 0.8334, 0.4998, 0.5338], ["Ga", 0.9997, 0.8326, 0.5334], ["Ga", 0.9994, 0.3334, 0.5337], ["N", 0.0, 0.5, 0.5196], ["N", 0.1667, 0.8333, 0.5196], ["N", 0.0, 0.0, 0.5196], ["N", 0.1667, 0.3333, 0.5196], ["N", 0.3333, 0.6667, 0.5196], ["N", 0.3333, 0.1667, 0.5196], ["N", 0.5, 0.5, 0.5196], ["N", 0.6667, 0.8333, 0.5196], ["N", 0.5, 0.0, 0.5196], ["N", 0.6667, 0.3333, 0.5196], ["N", 0.8333, 0.6667, 0.5196], ["N", 0.8333, 0.1667, 0.5196], ["Ga", 0.0, 0.5, 0.4787], ["Ga", 0.1667, 0.8333, 0.4787], ["Ga", 0.0, 0.0, 0.4787], ["Ga", 0.1667, 0.3333, 0.4787], ["Ga", 0.3333, 0.6667, 0.4787], ["Ga", 0.3333, 0.1667, 0.4787], ["Ga", 0.5, 0.5, 0.4787], ["Ga", 0.6667, 0.8333, 0.4787], ["Ga", 0.5, 0.0, 0.4787], ["Ga", 0.6667, 0.3333, 0.4787], ["Ga", 0.8333, 0.6667, 0.4787], ["Ga", 0.8333, 0.1667, 0.4787], ["N", 0.1667, 0.6667, 0.4653], ["N", 0.3333, 1.0, 0.4653], ["N", 0.1667, 0.1667, 0.4653], ["N", 0.3333, 0.5, 0.4653], ["N", 0.5, 0.8333, 0.4653], ["N", 0.5, 0.3333, 0.4653], ["N", 0.6667, 0.6667, 0.4653], ["N", 0.8333, 1.0, 0.4653], ["N", 0.6667, 0.1667, 0.4653], ["N", 0.8333, 0.5, 0.4653], ["N", 0.0, 0.8333, 0.4653], ["N", 1.0, 0.3333, 0.4653], ["Ga", 0.1667, 0.6667, 0.4243], ["Ga", 0.3333, 1.0, 0.4243], ["Ga", 0.1667, 0.1667, 0.4243], ["Ga", 0.3333, 0.5, 0.4243], ["Ga", 0.5, 0.8333, 0.4243], ["Ga", 0.5, 0.3333, 0.4243], ["Ga", 0.6667, 0.6667, 0.4243], ["Ga", 0.8333, 1.0, 0.4243], ["Ga", 0.6667, 0.1667, 0.4243], ["Ga", 0.8333, 0.5, 0.4243], ["Ga", 0.0, 0.8333, 0.4243], ["Ga", 1.0, 0.3333, 0.4243], ["N", 0.0, 0.5, 0.4109], ["N", 0.1667, 0.8333, 0.4109], ["N", 0.0, 0.0, 0.4109], ["N", 0.1667, 0.3333, 0.4109], ["N", 0.3333, 0.6667, 0.4109], ["N", 0.3333, 0.1667, 0.4109], ["N", 0.5, 0.5, 0.4109], ["N", 0.6667, 0.8333, 0.4109], ["N", 0.5, 0.0, 0.4109], ["N", 0.6667, 0.3333, 0.4109], ["N", 0.8333, 0.6667, 0.4109], ["N", 0.8333, 0.1667, 0.4109], ["Ga", 0.0, 0.5, 0.3699], ["Ga", 0.1667, 0.8333, 0.3699], ["Ga", 0.0, 0.0, 0.3699], ["Ga", 0.1667, 0.3333, 0.3699], ["Ga", 0.3333, 0.6667, 0.3699], ["Ga", 0.3333, 0.1667, 0.3699], ["Ga", 0.5, 0.5, 0.3699], ["Ga", 0.6667, 0.8333, 0.3699], ["Ga", 0.5, 0.0, 0.3699], ["Ga", 0.6667, 0.3333, 0.3699], ["Ga", 0.8333, 0.6667, 0.3699], ["Ga", 0.8333, 0.1667, 0.3699], ["N", 0.1667, 0.6667, 0.3565], ["N", 0.3333, 1.0, 0.3565], ["N", 0.1667, 0.1667, 0.3565], ["N", 0.3333, 0.5, 0.3565], ["N", 0.5, 0.8333, 0.3565], ["N", 0.5, 0.3333, 0.3565], ["N", 0.6667, 0.6667, 0.3565], ["N", 0.8333, 1.0, 0.3565], ["N", 0.6667, 0.1667, 0.3565], ["N", 0.8333, 0.5, 0.3565], ["N", 0.0, 0.8333, 0.3565], ["N", 1.0, 0.3333, 0.3565], ["H", 0.3333, 1.0, 0.3352], ["H", 0.1667, 0.1667, 0.3352], ["H", 0.3333, 0.5, 0.3352], ["H", 0.5, 0.8333, 0.3352], ["H", 0.6667, 0.6667, 0.3352], ["H", 0.6667, 0.1667, 0.3352], ["H", 0.8333, 0.5, 0.3352], ["H", 0.0, 0.8333, 0.3352], ["H", 1.0, 0.3333, 0.3352], ["Ga", 0.9947, 0.4969, 0.003], ["Ga", 0.1645, 0.8309, 0.9984], ["Ga", 0.9974, 0.0, 0.9999], ["Ga", 0.1656, 0.3329, 0.9998], ["Ga", 0.3296, 0.6669, 0.0016], ["Ga", 0.3314, 0.1682, 0.0017], ["Ga", 0.4923, 0.4983, 0.9971], ["Ga", 0.6631, 0.8351, 0.9993], ["Ga", 0.4974, 0.0033, 0.9991], ["Ga", 0.6651, 0.3366, 0.0025], ["Ga", 0.8297, 0.6657, 1.0], ["Ga", 0.8314, 0.1665, 0.002], ["N", 0.1626, 0.6662, 0.0142], ["N", 0.3284, 0.998, 0.013], ["N", 0.1637, 0.1656, 0.014], ["N", 0.3304, 0.4997, 0.0135], ["N", 0.4968, 0.8365, 0.0129], ["N", 0.4981, 0.3379, 0.014], ["N", 0.6607, 0.6652, 0.0116], ["N", 0.8297, 0.9971, 0.0139], ["N", 0.6645, 0.1676, 0.0139], ["N", 0.8307, 0.5018, 0.0149], ["N", 0.9981, 0.8326, 0.0122], ["N", 0.0004, 0.3334, 0.0144], ["Ga", 0.1666, 0.6673, 0.0547], ["Ga", 0.3326, 0.9993, 0.054], ["Ga", 0.166, 0.1665, 0.0545], ["Ga", 0.3334, 0.4995, 0.0541], ["Ga", 0.5002, 0.8345, 0.054], ["Ga", 0.4996, 0.3349, 0.0545], ["Ga", 0.6653, 0.666, 0.0534], ["Ga", 0.833, 0.9989, 0.0544], ["Ga", 0.6662, 0.1664, 0.0546], ["Ga", 0.8331, 0.5006, 0.0552], ["Ga", 0.0004, 0.8333, 0.0537], ["Ga", 0.0008, 0.3333, 0.0549], ["N", 0.0, 0.5, 0.0678], ["N", 0.1667, 0.8333, 0.0678], ["N", 0.0, 0.0, 0.0678], ["N", 0.1667, 0.3333, 0.0678], ["N", 0.3333, 0.6667, 0.0678], ["N", 0.3333, 0.1667, 0.0678], ["N", 0.5, 0.5, 0.0678], ["N", 0.6667, 0.8333, 0.0678], ["N", 0.5, 0.0, 0.0678], ["N", 0.6667, 0.3333, 0.0678], ["N", 0.8333, 0.6667, 0.0678], ["N", 0.8333, 0.1667, 0.0678], ["Ga", 0.0, 0.5, 0.1087], ["Ga", 0.1667, 0.8333, 0.1087], ["Ga", 0.0, 0.0, 0.1087], ["Ga", 0.1667, 0.3333, 0.1087], ["Ga", 0.3333, 0.6667, 0.1087], ["Ga", 0.3333, 0.1667, 0.1087], ["Ga", 0.5, 0.5, 0.1087], ["Ga", 0.6667, 0.8333, 0.1087], ["Ga", 0.5, 0.0, 0.1087], ["Ga", 0.6667, 0.3333, 0.1087], ["Ga", 0.8333, 0.6667, 0.1087], ["Ga", 0.8333, 0.1667, 0.1087], ["N", 0.1667, 0.6667, 0.1221], ["N", 0.3333, 1.0, 0.1221], ["N", 0.1667, 0.1667, 0.1221], ["N", 0.3333, 0.5, 0.1221], ["N", 0.5, 0.8333, 0.1221], ["N", 0.5, 0.3333, 0.1221], ["N", 0.6667, 0.6667, 0.1221], ["N", 0.8333, 1.0, 0.1221], ["N", 0.6667, 0.1667, 0.1221], ["N", 0.8333, 0.5, 0.1221], ["N", 0.0, 0.8333, 0.1221], ["N", 1.0, 0.3333, 0.1221], ["Ga", 0.1667, 0.6667, 0.1631], ["Ga", 0.3333, 1.0, 0.1631], ["Ga", 0.1667, 0.1667, 0.1631], ["Ga", 0.3333, 0.5, 0.1631], ["Ga", 0.5, 0.8333, 0.1631], ["Ga", 0.5, 0.3333, 0.1631], ["Ga", 0.6667, 0.6667, 0.1631], ["Ga", 0.8333, 1.0, 0.1631], ["Ga", 0.6667, 0.1667, 0.1631], ["Ga", 0.8333, 0.5, 0.1631], ["Ga", 0.0, 0.8333, 0.1631], ["Ga", 1.0, 0.3333, 0.1631], ["N", 0.0, 0.5, 0.1765], ["N", 0.1667, 0.8333, 0.1765], ["N", 0.0, 0.0, 0.1765], ["N", 0.1667, 0.3333, 0.1765], ["N", 0.3333, 0.6667, 0.1765], ["N", 0.3333, 0.1667, 0.1765], ["N", 0.5, 0.5, 0.1765], ["N", 0.6667, 0.8333, 0.1765], ["N", 0.5, 0.0, 0.1765], ["N", 0.6667, 0.3333, 0.1765], ["N", 0.8333, 0.6667, 0.1765], ["N", 0.8333, 0.1667, 0.1765], ["Ga", 0.0, 0.5, 0.2175], ["Ga", 0.1667, 0.8333, 0.2175], ["Ga", 0.0, 0.0, 0.2175], ["Ga", 0.1667, 0.3333, 0.2175], ["Ga", 0.3333, 0.6667, 0.2175], ["Ga", 0.3333, 0.1667, 0.2175], ["Ga", 0.5, 0.5, 0.2175], ["Ga", 0.6667, 0.8333, 0.2175], ["Ga", 0.5, 0.0, 0.2175], ["Ga", 0.6667, 0.3333, 0.2175], ["Ga", 0.8333, 0.6667, 0.2175], ["Ga", 0.8333, 0.1667, 0.2175], ["N", 0.1667, 0.6667, 0.2309], ["N", 0.3333, 1.0, 0.2309], ["N", 0.1667, 0.1667, 0.2309], ["N", 0.3333, 0.5, 0.2309], ["N", 0.5, 0.8333, 0.2309], ["N", 0.5, 0.3333, 0.2309], ["N", 0.6667, 0.6667, 0.2309], ["N", 0.8333, 1.0, 0.2309], ["N", 0.6667, 0.1667, 0.2309], ["N", 0.8333, 0.5, 0.2309], ["N", 0.0, 0.8333, 0.2309], ["N", 1.0, 0.3333, 0.2309], ["H", 0.3333, 1.0, 0.2522], ["H", 0.1667, 0.1667, 0.2522], ["H", 0.3333, 0.5, 0.2522], ["H", 0.5, 0.8333, 0.2522], ["H", 0.6667, 0.6667, 0.2522], ["H", 0.6667, 0.1667, 0.2522], ["H", 0.8333, 0.5, 0.2522], ["H", 0.0, 0.8333, 0.2522], ["H", 1.0, 0.3333, 0.2522], ["O", 0.1916, 0.8389, 0.6272], ["Ti", 0.6976, 0.1995, 0.6526], ["O", 0.9107, 0.3195, 0.7646], ["O", 0.053, 0.5846, 0.8635], ["O", 0.8518, 0.9482, 0.7931], ["O", 0.5694, 0.5521, 0.8608], ["O", 0.8848, 0.7044, 0.8721], ["O", 0.993, 0.8407, 0.7157], ["O", 0.6367, 0.1591, 0.792], ["O", 0.4903, 0.729, 0.9111], ["O", 0.815, 0.1928, 0.6276], ["O", 0.8513, 0.0341, 0.9166], ["O", 0.8359, 0.5479, 0.7182], ["Ti", 0.3177, 0.2914, 0.9353], ["O", 0.0263, 0.1275, 0.6869], ["Ti", 0.7169, 0.6295, 0.8869], ["O", 0.7772, 0.7716, 0.6752], ["O", 0.643, 0.8139, 0.6272], ["Ti", 0.0917, 0.0475, 0.7066], ["O", 0.1795, 0.6434, 0.7103], ["O", 0.4995, 0.0461, 0.9614], ["Ti", 0.9873, 0.1598, 0.9448], ["O", 0.4487, 0.4907, 0.9584], ["O", 0.798, 0.6697, 0.6254], ["Ti", 0.5121, 0.3306, 0.652], ["Ti", 0.0144, 0.7156, 0.8435], ["Ti", 0.3276, 0.4565, 0.6478], ["O", 0.349, 0.3971, 0.765], ["O", 0.8015, 0.3328, 0.678], ["O", 0.6451, 0.8411, 0.9611], ["O", 0.0621, 0.8988, 0.7705], ["Ti", 0.7835, 0.1649, 0.9031], ["Ba", 0.8414, 0.1511, 0.8204], ["O", 0.2594, 0.17, 0.7248], ["Ba", 0.5754, 0.2623, 0.8703], ["O", 0.4891, 0.6607, 0.6696], ["O", 0.1984, 0.5312, 0.7691], ["Ti", 0.9556, 0.7366, 0.7463], ["O", 0.0503, 0.6431, 0.7573], ["Ti", 0.5296, 0.8701, 0.6499], ["O", 0.1384, 0.3887, 0.8649], ["Ti", 0.4972, 0.8612, 0.8722], ["O", 0.059, 0.4072, 0.8134], ["Ti", 0.1239, 0.6328, 0.9441], ["O", 0.6743, 0.2333, 0.9176], ["O", 0.359, 0.3399, 0.6683], ["Ti", 0.1606, 0.5462, 0.8431], ["Ti", 0.1502, 0.3754, 0.9008], ["O", 0.3462, 0.4399, 0.9105], ["Ti", 0.7359, 0.2958, 0.7687], ["O", 0.4741, 0.9882, 0.8552], ["Ti", 0.6757, 0.8707, 0.9248], ["O", 0.3488, 0.6691, 0.621], ["O", 0.4318, 0.7409, 0.7266], ["Ti", 0.2284, 0.4021, 0.7904], ["O", 0.6675, 0.3557, 0.9635], ["O", 0.351, 0.7977, 0.6689], ["O", 0.9983, 0.0125, 0.9613], ["O", 0.3615, 0.1982, 0.9638], ["Ba", 0.9995, 0.331, 0.7098], ["O", 0.8577, 0.1723, 0.9645], ["O", 0.5335, 0.2153, 0.6753], ["O", 0.2902, 0.4624, 0.7114], ["Ti", 0.665, 0.6699, 0.649], ["Ti", 0.0193, 0.0386, 0.7734], ["O", 0.1167, 0.2042, 0.7926], ["Ba", 0.7136, 0.8437, 0.7185], ["O", 0.6412, 0.3048, 0.6265], ["O", 0.3517, 0.6866, 0.8539], ["O", 0.3057, 0.6549, 0.9631], ["O", 0.8253, 0.4584, 0.7911], ["O", 0.7077, 0.4909, 0.909], ["Ti", 0.2137, 0.6634, 0.6417], ["O", 0.1624, 0.8018, 0.9597], ["O", 0.9904, 0.6257, 0.9205], ["Ti", 0.6864, 0.3975, 0.7054], ["O", 0.8842, 0.7161, 0.8169], ["Ti", 0.3825, 0.592, 0.9351], ["O", 0.614, 0.9782, 0.9026], ["O", 0.6593, 0.2597, 0.7322], ["O", 0.7838, 0.2078, 0.8684], ["O", 0.2019, 0.3475, 0.6234], ["Ti", 0.531, 0.199, 0.9434], ["Ba", 0.4128, 0.016, 0.7115], ["Ti", 0.3638, 0.3628, 0.728], ["O", 0.972, 0.2945, 0.9156], ["O", 0.5989, 0.68, 0.8065], ["O", 0.3195, 0.8635, 0.7576], ["Ba", 0.9469, 0.6736, 0.6705], ["O", 0.1868, 0.9882, 0.6783], ["Ba", 0.035, 0.8911, 0.9165], ["O", 0.6163, 0.8285, 0.8523], ["Ti", 0.8207, 0.5134, 0.9403], ["O", 0.0494, 0.9925, 0.6253], ["O", 0.1484, 0.1964, 0.9151], ["Ti", 0.2, 0.006, 0.6411], ["Ti", 0.7798, 0.7554, 0.7959], ["O", 0.3509, 0.1646, 0.6259], ["O", 0.1645, 0.3082, 0.9612], ["O", 0.6543, 0.49, 0.6687], ["Ti", 0.2476, 0.6905, 0.7463], ["O", 0.9714, 0.0579, 0.7389], ["O", 0.4218, 0.2262, 0.9148], ["Ti", 0.4988, 0.6385, 0.8386], ["O", 0.1471, 0.8821, 0.8485], ["O", 0.749, 0.7632, 0.9121], ["Ba", 0.3265, 0.9376, 0.8084], ["O", 0.1159, 0.6586, 0.8139], ["O", 0.0408, 0.5586, 0.6258], ["Ti", 0.0088, 0.5067, 0.787], ["O", 0.2041, 0.5541, 0.9178], ["O", 0.6358, 0.0108, 0.6736], ["O", 0.5422, 0.4197, 0.7208], ["O", 0.7846, 0.7087, 0.7587], ["O", 0.8246, 0.6461, 0.961], ["O", 0.3323, 0.4975, 0.8203], ["O", 0.2044, 0.5205, 0.6644], ["Ti", 0.3425, 0.6386, 0.6957], ["O", 0.9763, 0.4966, 0.964], ["O", 0.4958, 0.4944, 0.6258], ["O", 0.519, 0.9887, 0.6253]]}, "structure_after_r2scan": {"lattice_angstrom": [[9.567, 5.524, 0.0], [-9.567, 5.524, 0.0], [0.0, 0.0, 47.766]], "sites_fractional": [["Ga", 0.0057, 0.5061, 0.5887], ["Ga", 0.1701, 0.8334, 0.5871], ["Ga", 0.007, 0.0006, 0.5884], ["Ga", 0.1705, 0.3355, 0.5863], ["Ga", 0.3399, 0.6687, 0.5822], ["Ga", 0.3392, 0.172, 0.587], ["Ga", 0.5028, 0.5028, 0.5863], ["Ga", 0.669, 0.8355, 0.588], ["Ga", 0.5034, 0.0018, 0.5866], ["Ga", 0.6681, 0.3322, 0.5879], ["Ga", 0.8319, 0.6685, 0.5879], ["Ga", 0.8352, 0.1716, 0.5895], ["N", 0.1709, 0.6696, 0.5729], ["N", 0.3361, 0.0023, 0.5741], ["N", 0.1704, 0.1682, 0.5738], ["N", 0.3371, 0.5002, 0.5721], ["N", 0.5068, 0.8383, 0.5727], ["N", 0.5046, 0.3369, 0.5738], ["N", 0.6675, 0.6701, 0.5734], ["N", 0.8392, 0.0043, 0.5763], ["N", 0.6695, 0.1682, 0.5737], ["N", 0.8357, 0.5014, 0.5755], ["N", 0.0021, 0.8317, 0.5742], ["N", 0.0025, 0.3372, 0.5751], ["Ga", 0.1661, 0.667, 0.5325], ["Ga", 0.3337, 0.0002, 0.5332], ["Ga", 0.1671, 0.1665, 0.5331], ["Ga", 0.3339, 0.4991, 0.532], ["Ga", 0.5021, 0.8351, 0.5323], ["Ga", 0.5007, 0.3337, 0.533], ["Ga", 0.6668, 0.6674, 0.533], ["Ga", 0.8344, 0.001, 0.5342], ["Ga", 0.6673, 0.1671, 0.5332], ["Ga", 0.8336, 0.5002, 0.5339], ["Ga", 0.0001, 0.833, 0.5334], ["Ga", 0.9999, 0.3339, 0.5338], ["N", 0.0, 0.5, 0.5196], ["N", 0.1667, 0.8333, 0.5196], ["N", 0.0, 0.0, 0.5196], ["N", 0.1667, 0.3333, 0.5196], ["N", 0.3333, 0.6667, 0.5196], ["N", 0.3333, 0.1667, 0.5196], ["N", 0.5, 0.5, 0.5196], ["N", 0.6667, 0.8333, 0.5196], ["N", 0.5, 0.0, 0.5196], ["N", 0.6667, 0.3333, 0.5196], ["N", 0.8333, 0.6667, 0.5196], ["N", 0.8333, 0.1667, 0.5196], ["Ga", 0.0, 0.5, 0.4787], ["Ga", 0.1667, 0.8333, 0.4787], ["Ga", 0.0, 0.0, 0.4787], ["Ga", 0.1667, 0.3333, 0.4787], ["Ga", 0.3333, 0.6667, 0.4787], ["Ga", 0.3333, 0.1667, 0.4787], ["Ga", 0.5, 0.5, 0.4787], ["Ga", 0.6667, 0.8333, 0.4787], ["Ga", 0.5, 0.0, 0.4787], ["Ga", 0.6667, 0.3333, 0.4787], ["Ga", 0.8333, 0.6667, 0.4787], ["Ga", 0.8333, 0.1667, 0.4787], ["N", 0.1667, 0.6667, 0.4653], ["N", 0.3333, 1.0, 0.4653], ["N", 0.1667, 0.1667, 0.4653], ["N", 0.3333, 0.5, 0.4653], ["N", 0.5, 0.8333, 0.4653], ["N", 0.5, 0.3333, 0.4653], ["N", 0.6667, 0.6667, 0.4653], ["N", 0.8333, 1.0, 0.4653], ["N", 0.6667, 0.1667, 0.4653], ["N", 0.8333, 0.5, 0.4653], ["N", 0.0, 0.8333, 0.4653], ["N", 1.0, 0.3333, 0.4653], ["Ga", 0.1667, 0.6667, 0.4243], ["Ga", 0.3333, 1.0, 0.4243], ["Ga", 0.1667, 0.1667, 0.4243], ["Ga", 0.3333, 0.5, 0.4243], ["Ga", 0.5, 0.8333, 0.4243], ["Ga", 0.5, 0.3333, 0.4243], ["Ga", 0.6667, 0.6667, 0.4243], ["Ga", 0.8333, 1.0, 0.4243], ["Ga", 0.6667, 0.1667, 0.4243], ["Ga", 0.8333, 0.5, 0.4243], ["Ga", 0.0, 0.8333, 0.4243], ["Ga", 1.0, 0.3333, 0.4243], ["N", 0.0, 0.5, 0.4109], ["N", 0.1667, 0.8333, 0.4109], ["N", 0.0, 0.0, 0.4109], ["N", 0.1667, 0.3333, 0.4109], ["N", 0.3333, 0.6667, 0.4109], ["N", 0.3333, 0.1667, 0.4109], ["N", 0.5, 0.5, 0.4109], ["N", 0.6667, 0.8333, 0.4109], ["N", 0.5, 0.0, 0.4109], ["N", 0.6667, 0.3333, 0.4109], ["N", 0.8333, 0.6667, 0.4109], ["N", 0.8333, 0.1667, 0.4109], ["Ga", 0.0, 0.5, 0.3699], ["Ga", 0.1667, 0.8333, 0.3699], ["Ga", 0.0, 0.0, 0.3699], ["Ga", 0.1667, 0.3333, 0.3699], ["Ga", 0.3333, 0.6667, 0.3699], ["Ga", 0.3333, 0.1667, 0.3699], ["Ga", 0.5, 0.5, 0.3699], ["Ga", 0.6667, 0.8333, 0.3699], ["Ga", 0.5, 0.0, 0.3699], ["Ga", 0.6667, 0.3333, 0.3699], ["Ga", 0.8333, 0.6667, 0.3699], ["Ga", 0.8333, 0.1667, 0.3699], ["N", 0.1667, 0.6667, 0.3565], ["N", 0.3333, 1.0, 0.3565], ["N", 0.1667, 0.1667, 0.3565], ["N", 0.3333, 0.5, 0.3565], ["N", 0.5, 0.8333, 0.3565], ["N", 0.5, 0.3333, 0.3565], ["N", 0.6667, 0.6667, 0.3565], ["N", 0.8333, 1.0, 0.3565], ["N", 0.6667, 0.1667, 0.3565], ["N", 0.8333, 0.5, 0.3565], ["N", 0.0, 0.8333, 0.3565], ["N", 1.0, 0.3333, 0.3565], ["H", 0.3333, 1.0, 0.3352], ["H", 0.1667, 0.1667, 0.3352], ["H", 0.3333, 0.5, 0.3352], ["H", 0.5, 0.8333, 0.3352], ["H", 0.6667, 0.6667, 0.3352], ["H", 0.6667, 0.1667, 0.3352], ["H", 0.8333, 0.5, 0.3352], ["H", 0.0, 0.8333, 0.3352], ["H", 1.0, 0.3333, 0.3352], ["Ga", 0.995, 0.4949, 0.0029], ["Ga", 0.1642, 0.8276, 0.9979], ["Ga", 0.9971, 0.9973, 0.9999], ["Ga", 0.1647, 0.3297, 0.9991], ["Ga", 0.3288, 0.6638, 0.0011], ["Ga", 0.3312, 0.1658, 0.0018], ["Ga", 0.492, 0.4957, 0.9975], ["Ga", 0.6637, 0.8329, 0.999], ["Ga", 0.4969, 0.0005, 0.9993], ["Ga", 0.6648, 0.3334, 0.0023], ["Ga", 0.8295, 0.6639, 0.0002], ["Ga", 0.8314, 0.1641, 0.0018], ["N", 0.1627, 0.664, 0.0141], ["N", 0.3279, 0.9953, 0.013], ["N", 0.1636, 0.1638, 0.0138], ["N", 0.3294, 0.4968, 0.0134], ["N", 0.4968, 0.8335, 0.0126], ["N", 0.4984, 0.3355, 0.0139], ["N", 0.6607, 0.6632, 0.0118], ["N", 0.8297, 0.995, 0.0139], ["N", 0.6644, 0.1651, 0.0138], ["N", 0.8306, 0.4994, 0.0148], ["N", 0.9987, 0.8304, 0.0123], ["N", 0.0003, 0.3311, 0.0141], ["Ga", 0.1666, 0.6672, 0.0546], ["Ga", 0.3323, 0.9988, 0.0539], ["Ga", 0.166, 0.1665, 0.0543], ["Ga", 0.3328, 0.499, 0.054], ["Ga", 0.5, 0.8339, 0.0539], ["Ga", 0.4997, 0.3346, 0.0545], ["Ga", 0.6652, 0.6658, 0.0534], ["Ga", 0.8329, 0.9988, 0.0544], ["Ga", 0.6662, 0.1661, 0.0546], ["Ga", 0.833, 0.5003, 0.0551], ["Ga", 0.0005, 0.8332, 0.0537], ["Ga", 0.001, 0.333, 0.0547], ["N", 0.0, 0.5, 0.0678], ["N", 0.1667, 0.8333, 0.0678], ["N", 0.0, 0.0, 0.0678], ["N", 0.1667, 0.3333, 0.0678], ["N", 0.3333, 0.6667, 0.0678], ["N", 0.3333, 0.1667, 0.0678], ["N", 0.5, 0.5, 0.0678], ["N", 0.6667, 0.8333, 0.0678], ["N", 0.5, 0.0, 0.0678], ["N", 0.6667, 0.3333, 0.0678], ["N", 0.8333, 0.6667, 0.0678], ["N", 0.8333, 0.1667, 0.0678], ["Ga", 0.0, 0.5, 0.1087], ["Ga", 0.1667, 0.8333, 0.1087], ["Ga", 0.0, 0.0, 0.1087], ["Ga", 0.1667, 0.3333, 0.1087], ["Ga", 0.3333, 0.6667, 0.1087], ["Ga", 0.3333, 0.1667, 0.1087], ["Ga", 0.5, 0.5, 0.1087], ["Ga", 0.6667, 0.8333, 0.1087], ["Ga", 0.5, 0.0, 0.1087], ["Ga", 0.6667, 0.3333, 0.1087], ["Ga", 0.8333, 0.6667, 0.1087], ["Ga", 0.8333, 0.1667, 0.1087], ["N", 0.1667, 0.6667, 0.1221], ["N", 0.3333, 1.0, 0.1221], ["N", 0.1667, 0.1667, 0.1221], ["N", 0.3333, 0.5, 0.1221], ["N", 0.5, 0.8333, 0.1221], ["N", 0.5, 0.3333, 0.1221], ["N", 0.6667, 0.6667, 0.1221], ["N", 0.8333, 1.0, 0.1221], ["N", 0.6667, 0.1667, 0.1221], ["N", 0.8333, 0.5, 0.1221], ["N", 0.0, 0.8333, 0.1221], ["N", 1.0, 0.3333, 0.1221], ["Ga", 0.1667, 0.6667, 0.1631], ["Ga", 0.3333, 1.0, 0.1631], ["Ga", 0.1667, 0.1667, 0.1631], ["Ga", 0.3333, 0.5, 0.1631], ["Ga", 0.5, 0.8333, 0.1631], ["Ga", 0.5, 0.3333, 0.1631], ["Ga", 0.6667, 0.6667, 0.1631], ["Ga", 0.8333, 1.0, 0.1631], ["Ga", 0.6667, 0.1667, 0.1631], ["Ga", 0.8333, 0.5, 0.1631], ["Ga", 0.0, 0.8333, 0.1631], ["Ga", 1.0, 0.3333, 0.1631], ["N", 0.0, 0.5, 0.1765], ["N", 0.1667, 0.8333, 0.1765], ["N", 0.0, 0.0, 0.1765], ["N", 0.1667, 0.3333, 0.1765], ["N", 0.3333, 0.6667, 0.1765], ["N", 0.3333, 0.1667, 0.1765], ["N", 0.5, 0.5, 0.1765], ["N", 0.6667, 0.8333, 0.1765], ["N", 0.5, 0.0, 0.1765], ["N", 0.6667, 0.3333, 0.1765], ["N", 0.8333, 0.6667, 0.1765], ["N", 0.8333, 0.1667, 0.1765], ["Ga", 0.0, 0.5, 0.2175], ["Ga", 0.1667, 0.8333, 0.2175], ["Ga", 0.0, 0.0, 0.2175], ["Ga", 0.1667, 0.3333, 0.2175], ["Ga", 0.3333, 0.6667, 0.2175], ["Ga", 0.3333, 0.1667, 0.2175], ["Ga", 0.5, 0.5, 0.2175], ["Ga", 0.6667, 0.8333, 0.2175], ["Ga", 0.5, 0.0, 0.2175], ["Ga", 0.6667, 0.3333, 0.2175], ["Ga", 0.8333, 0.6667, 0.2175], ["Ga", 0.8333, 0.1667, 0.2175], ["N", 0.1667, 0.6667, 0.2309], ["N", 0.3333, 1.0, 0.2309], ["N", 0.1667, 0.1667, 0.2309], ["N", 0.3333, 0.5, 0.2309], ["N", 0.5, 0.8333, 0.2309], ["N", 0.5, 0.3333, 0.2309], ["N", 0.6667, 0.6667, 0.2309], ["N", 0.8333, 1.0, 0.2309], ["N", 0.6667, 0.1667, 0.2309], ["N", 0.8333, 0.5, 0.2309], ["N", 0.0, 0.8333, 0.2309], ["N", 1.0, 0.3333, 0.2309], ["H", 0.3333, 1.0, 0.2522], ["H", 0.1667, 0.1667, 0.2522], ["H", 0.3333, 0.5, 0.2522], ["H", 0.5, 0.8333, 0.2522], ["H", 0.6667, 0.6667, 0.2522], ["H", 0.6667, 0.1667, 0.2522], ["H", 0.8333, 0.5, 0.2522], ["H", 0.0, 0.8333, 0.2522], ["H", 1.0, 0.3333, 0.2522], ["O", 0.1964, 0.8421, 0.6268], ["Ti", 0.7034, 0.2056, 0.6519], ["O", 0.9651, 0.3611, 0.7577], ["O", 0.0443, 0.544, 0.8645], ["O", 0.8643, 0.9394, 0.7925], ["O", 0.5501, 0.5365, 0.8642], ["O", 0.8453, 0.6408, 0.8689], ["O", 0.0012, 0.8362, 0.7153], ["O", 0.7206, 0.153, 0.7857], ["O", 0.4975, 0.7022, 0.9121], ["O", 0.8197, 0.1971, 0.6271], ["O", 0.8441, 0.0239, 0.9163], ["O", 0.8559, 0.5499, 0.7179], ["Ti", 0.3084, 0.2736, 0.9345], ["O", 0.052, 0.134, 0.6836], ["Ti", 0.6992, 0.6065, 0.8893], ["O", 0.7816, 0.7791, 0.6757], ["O", 0.6494, 0.8229, 0.627], ["Ti", 0.1002, 0.0474, 0.7057], ["O", 0.1971, 0.6573, 0.7119], ["O", 0.4963, 0.0363, 0.9614], ["Ti", 0.9811, 0.1479, 0.9444], ["O", 0.4469, 0.4823, 0.9592], ["O", 0.8035, 0.6801, 0.6252], ["Ti", 0.5204, 0.3417, 0.6519], ["Ti", 0.0081, 0.6825, 0.8486], ["Ti", 0.3351, 0.4653, 0.6474], ["O", 0.3615, 0.3974, 0.7628], ["O", 0.8113, 0.3426, 0.6766], ["O", 0.6511, 0.8342, 0.9606], ["O", 0.094, 0.9279, 0.7701], ["Ti", 0.7732, 0.1482, 0.9024], ["Ba", 0.8791, 0.1441, 0.8247], ["O", 0.27, 0.1753, 0.7227], ["Ba", 0.5645, 0.2472, 0.87], ["O", 0.4948, 0.6671, 0.6686], ["O", 0.2376, 0.5586, 0.7716], ["Ti", 0.9558, 0.7074, 0.7416], ["O", 0.0815, 0.6675, 0.7603], ["Ti", 0.5365, 0.878, 0.6496], ["O", 0.1397, 0.3646, 0.8636], ["Ti", 0.4951, 0.8571, 0.8682], ["O", 0.0786, 0.4048, 0.8114], ["Ti", 0.121, 0.6222, 0.9432], ["O", 0.6597, 0.211, 0.9165], ["O", 0.3682, 0.3494, 0.6682], ["Ti", 0.1684, 0.5318, 0.8435], ["Ti", 0.1432, 0.3612, 0.9002], ["O", 0.3377, 0.4218, 0.9109], ["Ti", 0.7809, 0.2988, 0.7653], ["O", 0.4623, 0.9775, 0.8515], ["Ti", 0.6738, 0.8534, 0.924], ["O", 0.3534, 0.6698, 0.621], ["O", 0.4508, 0.7546, 0.7257], ["Ti", 0.2437, 0.4047, 0.7895], ["O", 0.6675, 0.3432, 0.9633], ["O", 0.3579, 0.8042, 0.6686], ["O", 0.9969, 0.0053, 0.9613], ["O", 0.3594, 0.1893, 0.9639], ["Ba", 0.0187, 0.3326, 0.7038], ["O", 0.8553, 0.1654, 0.9643], ["O", 0.5461, 0.2297, 0.6765], ["O", 0.3062, 0.4726, 0.711], ["Ti", 0.6705, 0.68, 0.6492], ["Ti", 0.0286, 0.042, 0.7711], ["O", 0.1297, 0.2066, 0.7912], ["Ba", 0.7207, 0.8305, 0.7227], ["O", 0.6444, 0.3092, 0.6263], ["O", 0.3549, 0.6706, 0.8549], ["O", 0.3005, 0.644, 0.9629], ["O", 0.8487, 0.4525, 0.7901], ["O", 0.6895, 0.4724, 0.9124], ["Ti", 0.2196, 0.6686, 0.6415], ["O", 0.1585, 0.7912, 0.9595], ["O", 0.9834, 0.613, 0.9201], ["Ti", 0.6941, 0.3906, 0.7043], ["O", 0.938, 0.7377, 0.8165], ["Ti", 0.3769, 0.5742, 0.9357], ["O", 0.6045, 0.9543, 0.9004], ["O", 0.6799, 0.262, 0.7305], ["O", 0.7709, 0.189, 0.8676], ["O", 0.2058, 0.3552, 0.6237], ["Ti", 0.5252, 0.1879, 0.9435], ["Ba", 0.4203, 0.0169, 0.7104], ["Ti", 0.3763, 0.3667, 0.7263], ["O", 0.964, 0.2812, 0.9139], ["O", 0.6341, 0.6577, 0.81], ["O", 0.3509, 0.8806, 0.7593], ["Ba", 0.9522, 0.6815, 0.6683], ["O", 0.1941, 0.9831, 0.678], ["Ba", 0.0438, 0.8832, 0.9158], ["O", 0.6166, 0.8251, 0.8483], ["Ti", 0.8183, 0.5061, 0.9414], ["O", 0.0539, 0.9945, 0.6253], ["O", 0.1387, 0.1798, 0.9146], ["Ti", 0.2056, 0.0098, 0.641], ["Ti", 0.8108, 0.7525, 0.7969], ["O", 0.3557, 0.1692, 0.6261], ["O", 0.1593, 0.2998, 0.9605], ["O", 0.6634, 0.4996, 0.668], ["Ti", 0.2757, 0.7081, 0.7479], ["O", 0.9752, 0.0537, 0.7356], ["O", 0.4102, 0.2068, 0.9145], ["Ti", 0.5108, 0.6312, 0.8384], ["O", 0.1303, 0.8407, 0.8618], ["O", 0.7663, 0.7629, 0.9104], ["Ba", 0.2639, 0.9154, 0.8071], ["O", 0.1268, 0.6503, 0.8176], ["O", 0.0462, 0.5615, 0.626], ["Ti", 0.0346, 0.5149, 0.7862], ["O", 0.1997, 0.5406, 0.9173], ["O", 0.6405, 0.0228, 0.673], ["O", 0.558, 0.4216, 0.7201], ["O", 0.8067, 0.7011, 0.7596], ["O", 0.8237, 0.6404, 0.9616], ["O", 0.3501, 0.4883, 0.8193], ["O", 0.211, 0.5284, 0.6649], ["Ti", 0.3513, 0.6486, 0.696], ["O", 0.9751, 0.4892, 0.9639], ["O", 0.5011, 0.4995, 0.6256], ["O", 0.5207, 0.9927, 0.625]]}, "definitions": "The barrier for holes is the channel's valence edge less the insulator's, and that for electrons is the insulator's conduction edge less the channel's. By our own rule, the glass's valence edge passes over one filled level for every 20 anions, which in oxides usually puts it 0.2 to 0.7 eV under the highest, and with nitrogen can put it further. Its conduction edge passes over up to as many empty levels that are spread over fewer than ten atoms.", "run_times": ["r²SCAN and HSE06 on the channel's crystal (4 atoms): 11 s on 16 vCPUs (Intel Xeon).", "melt, quench and vibrations of the glass with PET-MAD, 6 runs (98 atoms): 1,739 to 1,841 s each on 4 vCPUs (AMD EPYC).", "r²SCAN relaxation of the glass in the DFT code, 6 runs (98 atoms): 158 to 396 s each on 16 vCPUs (AMD EPYC).", "levels of the glass in the DFT code, once with HSE06 and twice with dielectric-dependent PBE0, 6 runs (98 atoms): 265 to 451 s each on 16 vCPUs (AMD EPYC, Intel Xeon).", "melt and quench of the insulator on the channel with PET-MAD, 10 runs (289 atoms): 745 to 2,217 s each on 16 vCPUs (AMD EPYC, Intel Xeon).", "r²SCAN relaxation of the stack in the DFT code, 10 runs (379 atoms): 471 to 1,445 s each on 16 vCPUs (AMD EPYC)."]}